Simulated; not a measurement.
{"formula": "RbNaTiO3", "space_group": "C2/c", "property": "band gap under pressure", "method": {"name": "r²SCAN, from cells of slightly less and more volume with the shape and atoms relaxed, at 0 K", "program": "dft", "known_error": "In our tests of r²SCAN on nine mostly stiff crystals without moments, the gap's dE/d ln V was on average 1.0 eV from the measured one and its dE/dP 7 meV per GPa, though a soft crystal's error per GPa can be many times that."}, "notes": ["The remaining notes are on the crystal's structure and ground state.", "In a wide-gap oxide of Ti, V, Nb, Ta, Mo or W, the gap in r²SCAN is typically 0 to 15% below the measured edge of absorption, by our tests."], "caution": "Some of these results are doubtful; see the notes after them.", "structure": {"cell": {"a": 5.879, "b": 10.965, "c": 5.54, "beta": 92.3}, "sites": [["Rb", "4e", 0, 0.2326, 0.25], ["Na", "4e", 0, 0.9244, 0.25], ["Ti", "4e", 0, 0.5517, 0.25], ["O", "4e", 0, 0.7118, 0.25], ["O", "8f", 0.2146, 0.4924, 0.4985]], "relaxed_in": "r²SCAN", "starting_structure": "a calculated one from the Materials Project"}, "values": {"gap_slope_with_pressure_meV_per_GPa": 7.0, "gap_slope_with_log_volume_eV": -0.45, "least_direct_gap_slope_with_log_volume_eV": -0.64, "hydrostatic_bulk_modulus_GPa": 64.6}, "ground_state": {"method": "r²SCAN", "program": "dft", "energy_above_hull_meV_per_atom": 0, "band_gap_eV": 4.07, "magnetic_order": "none"}, "notes_on_the_results": {"notes": ["With 2% less and more volume (steps of 0.02 in ln V), and the shape and atoms relaxed, the pressure changes by +1.36 and −1.22 GPa, which is a bulk modulus of 64.6 GPa. Each 1% of volume changes a by 0.33%, b by 0.47% and c by 0.18%, and the angles too.", "The r²SCAN gap changes by +10 meV when squeezed and by −9 meV when stretched, so dE/d ln V is −0.45 eV and dE/dP is 7.0 meV per GPa.", "The least direct gap changes by +13 meV when squeezed and by −13 meV when stretched, so its dE/d ln V is −0.64 eV and its dE/dP is 9.9 meV per GPa.", "A slope of under 1 eV in the volume is within the method's error, so even its sign is unsure."]}, "run_times": {"this_property": ["r²SCAN relaxation in a fixed cell, 9 runs (12 atoms, 240 k-points): from 11 s (2 steps) to 23 s (4 steps) on 16 vCPUs (AMD EPYC), summing to 2.5 min.", "r²SCAN single point with band energies, 3 runs (12 atoms): from 18 s (60 k-points, bands at 67 k-points) to 33 s (48 k-points, bands at 48 k-points) on 4 vCPUs (AMD EPYC), summing to 70 s.", "Together these used 45 vCPU-minutes."]}}